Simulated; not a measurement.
{"formula": "Rb3UI2Br6", "space_group": "C2/m", "property": "refractive index and optical absorption", "method": {"name": "r²SCAN+U by independent particles, moved to HSE06's gap, without excitons, local fields, phonons or spin–orbit coupling", "program": "dft", "known_error": "We have no test on magnets, and in our tests on 54 other crystals with direct gaps over 1.2 eV, it missed the refractive index measured below the gap by 3% on average."}, "notes": ["In a magnet one shift for all transitions is crude, and those within an ion's own shell, which colour many such crystals, are missing. With uranium, spin–orbit coupling could lower the edge by anything from almost nothing to about 1.2 eV, and no value from this spectrum is corrected for that. If p, d or f levels of uranium and I form a band edge, spin–orbit coupling mixes them, which can brighten a weak or forbidden transition, though not one that parity forbids, and can shrink the spread between polarisations. r²SCAN+U misplaces the f levels of uranium, so the transitions from or to them are unreliable.", "Spin–orbit coupling, which is left out, splits a partly filled f shell, and may change the gap and this spectrum markedly.", "The onsets share the error of HSE06's gap. We have no test on such magnets, and in our tests on four magnetic dioxides of actinides HSE06 missed the measured gap by 0.3 eV on average.", "Coordinates of k are in the reciprocal axes of the conventional cell.", "The remaining notes are on the crystal's structure and ground state.", "The ground state's moments on uranium are the spins alone, without the orbital moments that spin–orbit coupling brings. The real moments on uranium, and their order, may be quite different, or they may vanish.", "The ground state's two gaps alone don't show whether spin–orbit coupling has inverted the bands.", "In our tests on UO₂, CeO₂ and CeF₃, the gap in r²SCAN+U was about 1 to 3 eV too narrow (against the measured gaps in Chen and Kaltsoyannis, J. Phys. Chem. C 126, 11426, 2022; Lukens et al., Chemical Science, 2023; and Itoh et al., Journal of Luminescence, 2009).", "With spin–orbit coupling a gap in r²SCAN+U is usually too narrow, unless the bands are inverted, so it needn't be nearer the real one than the gap without.", "r²SCAN+U can choose the wrong magnetic order, or give one to a crystal that really has none."], "caution": "Some of these results are doubtful; see the notes after them.", "values": {"refractive_index_at_long_wavelengths": 1.95, "electronic_permittivity": 3.82, "refractive_index_at_589_nm": 1.21, "refractive_index_at_589_nm_by_polarisation": {"at 24° from a": 0.54, "along b": 1.44, "at 25° from c": 1.49}, "birefringence_at_long_wavelengths": 0.237, "birefringence_at_589_nm": 0.958, "abbe_number": null, "onset_of_direct_absorption_at_1_per_μm_eV": 1.55, "onset_above_band_gap_eV": 0.05, "onset_of_direct_absorption_at_10_per_μm_eV": 1.61, "direct_absorption_at_589_nm_per_μm": 12, "efficiency_of_an_ideal_solar_cell_0.5_μm_thick_by_direct_absorption_percent": 26.6}, "structure": {"cell": {"a": 17.914, "b": 9.636, "c": 6.172, "beta": 91.04}, "sites": [["Rb", "2a", 0, 0, 0], ["Rb", "4f", 0.25, 0.25, 0.5], ["U", "2d", 0, 0.5, 0.5], ["I", "4i", 0.1977, 0, 0.0772], ["Br", "4i", 0.3787, 0, 0.7503], ["Br", "8j", 0.0673, 0.2988, 0.7409]], "relaxed_in": "r²SCAN+U (U = 1 eV on uranium)", "starting_structure": "a calculated one from the Alexandria database"}, "ground_state": {"method": "r²SCAN+U", "program": "dft", "energy_above_hull_meV_per_atom": 100, "magnetic_order": "ferromagnetic", "kind_of_order_is_decided_in_this_method": false}, "notes_on_the_results": {"notes": ["Every transition is moved up by 0.74 eV, which makes the least direct gap 1.52 eV, as in HSE06. That is also its band gap, to within 0.02 eV.", "The transition across r²SCAN+U's least direct gap, at the zone-boundary point k = (1, 0, 0), is weak: its Kane energy 2|p|²/m is 0.05 eV, as a mean over polarisations. No transition at that point up to 3.0 eV higher has a mean Kane energy of 1 eV. But absorption is strong just above that gap, so the transition across the least direct gap doesn't describe the edge.", "Some polarisation reaches 1 per μm at 1.52 eV, and at 1.61 eV all of them do, a spread of 0.09 eV. The first polarisation lies along b and the last at 29° from c, 90° apart.", "Up to 9 eV, the mean ε₂, smoothed by 0.1 eV, has 5 peaks, of which the lowest in energy and the most prominent are 4.3 at 1.7 eV, 1.3 at 3.0 eV, 2.5 at 5.2 eV and 3.9 at 7.1 eV.", "Light of 589 nm lies above the direct gap, so the index there is the real part of a complex one, which we haven't tested and which can change fast with the wavelength. The mean index rises by 0.3181 from 656 to 486 nm, for an Abbe number of 0.6, which doesn't count, since the crystal absorbs at or near those wavelengths.", "Sunlight (AM1.5G) offers 28.9 mA/cm² above the band gap of 1.50 eV, of which a film 500 nm thick on a mirror, with no reflection at its front, absorbs 24.1. With only the radiative loss of a perfect absorber with that gap, a film's efficiency would be 26.6%.", "The remaining notes are on the crystal's structure and ground state.", "The magnetic order is undecided, since the lowest states are too close to rank with confidence."]}, "run_times": {"this_property": ["HSE06 single point with band energies (12 atoms, 18 k-points, bands at 4 k-points, spin-polarised): 9.6 min on 16 vCPUs (Intel Xeon).", "HSE06 single point with band energies (12 atoms, 18 k-points, bands at 4 k-points, spin-polarised): 2.6 min on 32 vCPUs (AMD EPYC).", "PBEsol+U single point, 3 runs (12 atoms, 9 k-points, spin-polarised): 21 s to 2.0 min each on 4 vCPUs (Intel Xeon), summing to 3.1 min.", "PBEsol+U search for the lowest filling of the orbitals (12 atoms, 9 k-points, spin-polarised, light settings): 2.9 min on 4 vCPUs (Intel Xeon).", "r²SCAN+U single point with independent-particle optics, 2 runs (12 atoms, 72 k-points, spin-polarised): 97 s (1 k-point for the optics, 35 empty bands) and 18 min (100 empty bands, k·p interpolation between the k-points) on 16 vCPUs (Intel Xeon).", "Together these used 9.5 vCPU-hours."]}}